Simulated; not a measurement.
{"formula": "ScNiRu2Ga4", "space_group": "R-3m", "property": "Bader charges", "method": {"name": "r²SCAN, with Bader's analysis of the density", "program": "our DFT code", "known_error": "In our tests on over 100 crystals, our DFT code's and VASP's mean charges of an element differed by 0.01 e in the median, and by about 0.3 e at most, in perchlorates, where our DFT code's match a calculation with all the electrons."}, "notes": ["Sites are numbered by element in the order of the structure's list, and are given only where an element's atoms differ by 0.05 e or more.", "A Bader charge is not an oxidation state: in a salt it's usually smaller, and in an alloy it also counts how the atoms share the space.", "Our own script averages the atoms' charges, and gives any maximum of the density on a bond between two like atoms of a non-metal or metalloid to those atoms.", "Electrons between the atoms, as in an electride, count as an atom's unless the density has a maximum there."], "values": {"mean_charges_e": {"Sc": 1.53, "Ni": -0.2, "Ru": -0.96, "Ga": 0.15}, "charges_of_unlike_sites_e": {"Ga1": 0.39, "Ga2": -0.1}, "mean_basin_volumes_Å3": {"Sc": 11.1, "Ni": 11.9, "Ru": 19.2, "Ga": 13.8}}, "structure": {"cell": {"a": 4.191, "c": 23.009}, "sites": [["Sc", "3a", 0, 0, 0], ["Ni", "3b", 0, 0, 0.5], ["Ru", "6c", 0, 0, 0.2418], ["Ga", "6c", 0, 0, 0.1308], ["Ga", "6c", 0, 0, 0.3923]], "relaxed_in": "r²SCAN", "starting_structure": "a calculated one from the Alexandria database"}, "ground_state": {"method": "r²SCAN", "program": "our DFT code", "energy_above_hull_meV_per_atom": 110, "magnetic_order": "none"}, "run_times": {"this_property": ["Our DFT code, r²SCAN single point with Bader charges (8 atoms, 864 k-points): 38 s on 4 vCPUs (Intel Xeon)."]}}